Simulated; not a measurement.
{"formula": "Sc8Ge3PSe4", "space_group": "R-3m", "property": "optical response and colour of a metal", "method": {"name": "r²SCAN", "program": "dft", "known_error": "In our tests on 21 metals, its reflectance near 633 nm missed the measured one by 4 percentage points in the median, but by 19 to 28 in copper, TiN and AuAl₂, and in an earlier test by 38 in VN."}, "notes": ["The spectrum is that of independent particles, without local fields or spin–orbit coupling. The free electrons' damping isn't calculated, but taken as 0.1 eV. The transitions between bands are smeared by 0.1 eV, and their lifetimes, which would smooth peaks and dips, are left out.", "A reflectance is a flat surface's at normal incidence, and the colour is that of its mirror reflection in daylight. They and ε are means over polarisations. The film is free-standing and has that mean ε, and the sunlight is AM1.5G. The sphere is far smaller than the wavelength, and a value for a range is a mean over photon energy.", "The lowest plasmon is taken as the first energy at which ε₁ rises through zero with an ε₂ under 2, or under 5 if that zero is sharp. The strongest peak of energy loss can lie far higher. Over 8 eV ε₁ often grazes zero, so the plasmon can be many eV wide, and another zero could have counted. Its energy hasn't been tested against measurement."], "structure": {"cell": {"a": 7.72, "c": 19.125}, "sites": [["Sc", "6c", 0, 0, 0.2459], ["Sc", "18h", 0.166, 0.834, 0.5775], ["Ge", "9d", 0.5, 0, 0.5], ["P", "3b", 0, 0, 0.5], ["Se", "3a", 0, 0, 0], ["Se", "9e", 0.5, 0, 0]], "relaxed_in": "r²SCAN", "starting_structure": "a calculated one from the Alexandria database"}, "values": {"unscreened_plasma_energy_of_free_electrons_eV": 2.93, "least_unscreened_plasma_energy_over_polarisations_eV": 2.82, "polarisation_of_plasmon_and_onset": "none, as they are those of the mean ε", "lowest_plasmon_eV": 17.6, "interband_onset_eV": null, "reflectance_percent": {"450 nm": 36, "550 nm": 40, "633 nm": 44, "650 nm": 44}, "permittivity_at_633_nm": {"ε1": 5.6, "ε2": 15}, "interband_ε2": {"0.5 eV": 2.3, "0.75 eV": 6.6, "1 eV": 8.3, "1.25 eV": 13, "1.5 eV": 15, "2 eV": 14, "3 eV": 9.7, "5 eV": 8.1}, "colour_CIELAB": {"L*": 70, "a*": 3, "b*": 5, "C*": 6}, "sunlight_absorbed_by_an_opaque_piece_percent": 59, "daylight_through_a_10_nm_film_percent": 36, "width_of_hyperbolic_range_eV": 0.0, "absorption_of_a_small_sphere_in_water_um2_per_um3": {"400 to 700 nm": 16, "700 to 1350 nm": 5.1}, "mean_interband_ε2_from_800_to_2500_nm": 9.3}, "ground_state": {"method": "r²SCAN", "program": "dft", "energy_above_hull_meV_per_atom": 0, "magnetic_order": "none"}, "notes_on_the_results": {"notes": ["The free electrons' plasma energy is 2.93 eV (3.0 across c and 2.8 along c). The mean ε₁ first rises through zero at 0.64 eV, but with an ε₂ of 7.2 that is too damped to count as a plasmon. The lowest zero that is sharp, or has little loss, is the plasmon at 17.60 eV. By axis, the lowest plasmons are: none under 8 eV (a zero at 0.64 eV is too damped) across c and 0.66 eV along c.", "Up to 8 eV, the mean ε₂ of the transitions between bands has a local peak of 15 at 1.7 eV. It is already over 1 at 0.3 eV, the lowest energy that is looked at, so no onset is given. A clear window, in which it stays under 1 just above the plasmon, is looked for only where the plasmon lies under 5 eV.", "At 633 nm, depending on the polarisation, it reflects 45% across c and 42% along c, a contrast of 2 points by the unrounded values.", "Between 0.5 and 5 eV, a small sphere of it in water absorbs with its most prominent peak at 0.61 eV, where its cross-section for each volume is 9.8 μm² per μm³ and ε is −3.9 + 4.7i for the polarisation that absorbs most. By 5 eV that cross-section has risen further, to 44. The sphere's plasmon needs ε₁ near −3.5 and a small ε₂.", "From 5.50 eV to 7.30 eV, ε₁ is negative for one polarisation and positive for another, and that is the widest of several such stretches. But to count as hyperbolic it has to be larger in size than ε₂ in both, and no such range is 0.05 eV wide. Within that stretch it comes nearest at 6.02 eV, where ε is −1.0 + 7.6i across c and 0.91 + 6.8i along c."]}, "run_times": {"this_property": ["r²SCAN single point with independent-particle optics (16 atoms, 6×6×6 k-mesh, 236 bands, k·p interpolation between the k-points): 3.1 min on 4 vCPUs (AMD EPYC)."]}}